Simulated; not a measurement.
{"film": "amorphous In–Ga–Zn oxide (In:Ga:Zn = 2:1:1)", "defect": "an added H₂ molecule", "series": "H₂ molecules in amorphous In–Ga–Zn oxide (In:Ga:Zn = 2:1:1), from site to site", "method": "Plane-wave PAW DFT in our DFT code, at the one k-point (¼, ¼, ¼) and at the film's own fixed lattice. r²SCAN found the structures, with the middle of a smooth cutoff at 330 eV in the searches and then at 540 eV. HSE06, DD-PBE0 and HISS are single points at those structures, at 510 eV. DD-PBE0 has 1/ε∞ = 0.267 of exact exchange, by the film's calculated ε∞, and HISS is a double range-separated hybrid. An even number of electrons was relaxed without spin, and then tested for a lower magnetic state in r²SCAN, but in the hybrids only at saddles with a narrow gap. \"HSE06, relaxed\" is no single point, but has each structure converged again in HSE06. At each charge DFT relaxed starting structures about the site, and for a full shell that stayed there a learned potential proposed more. The lowest form at the site was taken, which needn't be the lowest in the cell. Where hops were searched, it then settled, step by step, into any lower minimum that it reaches with its electrons kept, either over less than 0.2 eV or, if that minimum is no hop away, by a way no higher than its lowest hop. Values are for the settled form unless they say otherwise. Only intact H₂ was searched, and a split pair may lie lower. Its turning is treated as a harmonic vibration, which is crude in a wide void. A formation energy has the Fermi level at the conduction edge, counts O from ½O₂ and H from ½H₂ at rest, and has Kumagai and Oba's correction for a charge's images. A level (q/q′) is the Fermi level at which those charges tie. Levels are counted from the same method's conduction edge in the perfect cell, with its atoms at rest, so a negative one is in the gap and a positive one in the band. That edge is at Γ, from a 2×2×2 mesh. Electrons that spread over more than a quarter of the atoms are the band's, and give no value. Atoms' shares and charges, lengths and harmonic wavenumbers are r²SCAN's. A free energy adds the ideal gas and three modes for each atom that comes or goes, and no other change in the film's vibrations or edges. To see whether the glass itself had relaxed, each full shell's form was undone, with any missing O put back in the best of up to 25 holes. A form one hop away wasn't, and may include such a gain. It's the end of one of the lowest few hops, and others may end lower. In, Ga and Zn count as bonded to O within 2.65, 2.35 and 2.5 Å, and to H within 2.45, 2.2 and 2.25. A bond to O is broken or made if it passes that by 0.15 Å on both sides. Coordinates are in Å from the O, the vacant site, the H or the middle of two H.", "film's_making": "The film is modelled by 8 cubic, periodic and stoichiometric cells of 171 atoms, with no surface and no hydrogen of their own. A learned potential cooled each from a melt, at 10 K/ps from 1,900 to 700 K, at no pressure. r²SCAN relaxed the cells to zero pressure, though a cube keeps a shear stress of about 1 GPa, and aged them: it put a vacancy (neutral, and +2) or a proton at each O, or a hydride beside each metal atom, relaxed, undid that and relaxed again, and kept any form that was over 0.04 eV lower with no O–O or metal–metal bond. A wider search can still find lower ones. A sputtered or ALD film isn't made so, and its structure may differ.", "known_errors": "At 34 sites r²SCAN's search was repeated with twice the effort and another seed. Of their 60 forms, 49 kept their energy within 0.05 eV. Seven came out lower, by up to 0.4 eV (about 30% of r²SCAN's gap), and four higher, by up to 0.75. Forms in five compositions were relaxed again in cells eight times as large, in r²SCAN at the lower cutoff and with no new search. Some bare vacancies then gave their electrons to the band, and fell by 0.4 to 1.5 eV (30% of r²SCAN's gap or more), so the small cell can hold forms that a film wouldn't. They were all three neutral ones whose filled level lay within 0.3 eV of the conduction edge, three of 13 from there to 0.7, and seven of nine at +1 within 0.6, but none of 13 deeper forms. With electrons kept at the defect, 39 levels moved by 0.05 eV (root mean square; 4% of that gap), and 81 formation energies by 0.06, but 20 others, in which more than five atoms move over 0.5 Å, by 0.18 (15%). At the same structures, 16 r²SCAN levels differed in VASP by 0.04 eV, and 40 formation energies by 0.07 (root mean squares; 3 and 5% of the gap). From each method's conduction edge, 29 levels lay on average 0.57 eV higher in r²SCAN than in the RPA with G₀W₀'s edge, and 0.40 higher in HSE06 (19 and 14% of G₀W₀'s gap). DD-PBE0's and HISS's differed from the RPA's by 2 and 5% of it (root mean squares), though their gaps are 17% wider.", "lab_check": "We found no measured energy of H₂ in such a film, so that is unchecked. In crystalline ZnO, r²SCAN's harmonic H–H stretch was 1.4% under the one that measured lines imply.", "cell": {"atoms": "In36 Ga18 Zn18 O99", "side_Å": 13.07, "film's_density_g/cm³": 6.1}, "site": "cell 1, site 86, an O that was chosen beside its cell's widest void", "cell's_gap_eV": {"r²SCAN": 1.39, "HSE06": 2.46, "DD-PBE0": 3.31, "HISS": 3.38, "HSE06, relaxed": 2.52}, "charges": [{"charge": "0", "starting_structures": "33, of which 3 went to another place or bonding", "hydrogen_is": "H₂", "hydrogen": [{"nearest_O_Å": 2.386, "other_H_Å": 0.75, "Bader_charge_e": -0.03}, {"nearest_O_Å": 2.225, "other_H_Å": 0.75, "Bader_charge_e": 0.01}], "from_the_chosen_site_Å": 2.54, "film's_change": {"furthest_move": "O by 0.25 Å"}, "atoms_within_3.5_Å_xyz": "H 0.04 -0.25 0.27; H -0.04 0.25 -0.27; Zn 0.53 -2.14 -1.07; O -0.14 2.22 -1.31; O 1.98 1.57 0.74; O -2.50 -0.44 0.77; O -0.38 -2.59 0.48; In 2.60 0.55 -0.94; O 1.87 -1.15 -1.83; O -0.45 -0.14 2.99; In -1.95 1.07 2.09; O -2.17 0.00 -2.22; Ga -2.12 -2.25 0.86; O -0.29 2.53 2.06; In 1.19 1.29 2.83; In 0.52 3.31 0.28; In -2.17 2.08 -1.63", "H's_wavenumbers_cm⁻¹": [4250, 640, 509, 495, 401, 263], "formation_energy_eV": {"r²SCAN": 0.18, "HSE06": 0.28, "DD-PBE0": 0.26, "HISS": 0.18, "HSE06, relaxed": 0.28}, "to_add_for_a_free_energy_eV": {"for its H, against 0.05 bar of H₂": {"100 °C": 0.61, "250 °C": 0.82, "400 °C": 1.03}}}], "note_on_the_runs": "A run of rough relaxations has up to four, with the time of all and the steps of the longest.", "run_times": ["rough r²SCAN relaxations of a search, in our DFT code, 11 runs (171 to 173 atoms): 51 to 492 s each on 8 vCPUs (AMD EPYC).", "relaxations with a learned potential, and not DFT (173 atoms): 8 s on one shared H100.", "r²SCAN relaxation and single point, in our DFT code (173 atoms): 246 s on 8 vCPUs (AMD EPYC).", "single points in HSE06, DD-PBE0, HISS, with the search for lower states, in our DFT code, 2 runs (171 to 173 atoms): 39 to 43 s each on one H200.", "HSE06 relaxation and single point, in our DFT code, 2 runs (171 to 173 atoms): 24 to 28 s each on one H200.", "r²SCAN force constants by finite differences, in our DFT code (173 atoms): 461 s on 8 vCPUs (AMD EPYC).", "the molecule H₂ in each method, in our DFT code (2 atoms): 179 s on 8 vCPUs (AMD EPYC).", "r²SCAN relaxation and single point, in our DFT code (171 atoms): 13 s on one H200.", "single points in r²SCAN, HSE06, DD-PBE0, HISS, with the search for lower states, in our DFT code (171 atoms): 138 s on one H200.", "single points in HSE06, with the search for lower states, in our DFT code (171 atoms): 36 s on one H200."]}